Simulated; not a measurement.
{"formula": "CuTi2S4", "space_group": "R-3m", "property": "surface energy and work function", "of": {"face": "(0 1 -1 2)", "termination": "S, with S at 0.11 Å and Cu at 0.28 Å beneath it as cut"}, "method": {"name": "r²SCAN on a slab", "program": "dft", "known_error": "In our r²SCAN tests on four faces of Fe and Ni, work functions were 0.25 to 1.0 eV too low, and Fe's mean surface energy matched measurement; other magnets' are untested."}, "notes": ["The slab was started in the crystal's magnetic order, and no other was tried at the face.", "The surface stress is rough: in our test on one face of a metal, it went from 0.8 to 1.9 N/m with the mesh and the thickness.", "The moments are sizes, for each element's outermost atoms, however deep those lie. Each is within a sphere whose radius is about 0.4 of its atom's shortest bond, so a change in that bond at the face changes the value by that alone.", "The cut breaks 7.0 Ti–S (2.44 to 2.46 Å), 4.6 Cu–S (2.25 Å) and 4.6 Cu–Ti (2.94 Å) bonds per nm², for the two new faces together.", "The slab is bare and stoichiometric. A learned potential (PET-OMat) chose its cut and starting positions, from which r²SCAN relaxed it. A reconstruction may have been missed, and no other thickness was tried.", "The remaining notes are on the crystal's structure and ground state.", "A real form can lie above another if it is made at high pressure or temperature. DFT can also misrank two forms, as r²SCAN puts rutile above anatase, and hcp Co above bcc.", "Without a U, r²SCAN can turn an insulating sulfide or selenide with moments into a metal, as r²SCAN did GaV₄S₈ in our tests, though most such metals had no gap in HSE06 either.", "r²SCAN can give a metal moments that are too large, or that the real one lacks, and can choose the wrong order."], "caution": "The crystal's structure or ground state is in some doubt; see the notes after the results.", "structure": {"cell": {"a": 7.022, "c": 34.694}, "sites": [["Cu", "6c", 0, 0, 0.1465], ["Cu", "6c", 0, 0, 0.3127], ["Ti", "3a", 0, 0, 0], ["Ti", "3b", 0, 0, 0.5], ["Ti", "18h", 0.1662, 0.8338, 0.2511], ["S", "6c", 0, 0, 0.2115], ["S", "6c", 0, 0, 0.3767], ["S", "18h", 0.1593, 0.8407, 0.5422], ["S", "18h", 0.1603, 0.8397, 0.9563]], "relaxed_in": "r²SCAN", "starting_structure": "a measured one from the Crystallography Open Database", "slab": {"atoms": 56, "thickness_A": 11.5, "surface_cell": {"a": 7.02, "b": 12.25, "gamma": 90.0}}}, "values": {"surface_energy_J_per_m2": 0.52, "work_function_eV": 4.86, "tensile_surface_stress_averaged_over_directions_N_per_m": 0.3, "outer_atoms_move_out_from_slab_middle_A": {"S": 0.25}, "moment_within_spheres_of_topmost_atoms_μB": {"Ti": 0.24}, "their_moment_within_spheres_in_the_crystal_μB": {"Ti": 0.4}}, "ground_state": {"method": "r²SCAN", "program": "dft", "energy_above_hull_meV_per_atom": 22, "magnetic_order": "ferromagnetic", "kind_of_order_is_decided_in_this_method": false}, "notes_on_the_results": {"notes": ["The remaining notes are on the crystal's structure and ground state.", "The crystal lies 22 meV per atom above another structure of this formula, a measured one (COD 4311684) in space group Fd-3m.", "The magnetic order is undecided, since the lowest states are too close to rank with confidence."]}, "run_times": {"this_property": ["The learned potential PET-OMat, first guess at the structure, which DFT may not use (28 atoms): 16 s on 4 vCPUs (AMD EPYC).", "The learned potential PET-OMat, screening and relaxations of candidate slabs, 4 runs: from 64 s (at most 96 atoms, 1 face) to 3.7 min (at most 146 atoms, 4 faces) on 16 vCPUs, summing to 9.5 min.", "r²SCAN relaxation in a fixed cell, 8 runs (spin-polarised, cell with vacuum): from 2.2 min to 9.9 min (both of those: 56 atoms, 18 k-points, 6 steps) on 16 vCPUs, summing to 41 min.", "r²SCAN single point, 10 runs (spin-polarised): from 57 s (28 atoms, 64 k-points, cell with vacuum) to 10 min (28 atoms, 480 k-points) on 16 vCPUs (Intel Xeon), summing to 62 min.", "Together these used 30 vCPU-hours.", "These runs were for 6 cuts of its faces together."]}}